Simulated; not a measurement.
{"formula": "Mn3FeAs2", "space_group": "Ibam", "property": "plasma frequency and Fermi velocity", "method": {"name": "r²SCAN", "program": "The DFT code and BoltzTraP2 26.3.1", "known_error": "In our tests on 28 metals, its plasma frequencies missed the measured ones by 13% in the median and were mostly too high, most of all in the magnets Fe and FeSn, at 1.7 and 2.6 times the measured."}, "notes": ["BoltzTraP2 interpolated the bands from 255 irreducible k-points. The sums over the Fermi surface are at 300 K, without spin–orbit coupling. The plasma frequency is Drude's, unscreened. All electrons are taken to have one mean free path λ, which isn't calculated. Correlations that make electrons heavier are left out.", "These are the figures of the magnetic order that is given, and can change much with that order.", "The remaining notes are on the crystal's structure and ground state.", "r²SCAN puts the magnetic metals Cr, Fe and Co too low in energy beside many of their compounds, so one that has been made can seem unstable, most of all where that element is among its competing phases.", "r²SCAN can give a metal moments that are too large, or that the real one lacks, and can choose the wrong order.", "r²SCAN's large moments on Mn made several metals' volumes over 5% too large in our tests."], "structure": {"cell": {"a": 5.33, "b": 12.716, "c": 5.331}, "sites": [["Mn", "4a", 0, 0, 0.25], ["Mn", "8j", 0.2526, 0.3341, 0], ["Fe", "4b", 0.5, 0, 0.25], ["As", "8j", 0.2562, 0.1343, 0]], "relaxed_in": "r²SCAN", "starting_structure": "a calculated one from the Alexandria database"}, "values": {"plasma_frequency_eV": 2.2, "rms_fermi_velocity_1e5_m_per_s": 3.0, "resistivity_times_mean_free_path_1e-16_ohm_m2": 32.8, "lowest_plasma_frequency_eV": 1.19, "highest_plasma_frequency_eV": 2.59, "resistivity_times_mean_free_path_along_best_axis_1e-16_ohm_m2": 23.8, "resistivity_times_mean_free_path_along_worst_axis_1e-16_ohm_m2": 86.4}, "ground_state": {"method": "r²SCAN", "program": "dft", "energy_above_hull_meV_per_atom": 16, "magnetic_order": "antiferromagnetic"}, "notes_on_the_results": {"notes": ["The plasma frequency is 2.59 eV along a, 2.53 along c and 1.19 along b, with a root mean square of 2.20. On their own k-mesh, these sums have 0.31 states per eV and atom at the Fermi level.", "The resistivity times λ is 23.8 × 10⁻¹⁶ Ω m² along a, 26.4 along c and 86.4 along b, with a harmonic mean of 32.8."]}, "run_times": {"this_property": ["r²SCAN single point with band energies, 5 runs (24 atoms, 252 k-points, spin-polarised): from 50 s (bands at 48 k-points) to 2.8 min (bands at 320 k-points) on 16 vCPUs (AMD EPYC), summing to 9.6 min.", "BoltzTraP2, band interpolation and Boltzmann transport, 3 runs (24 atoms): from 3 s (16 bands, 48 irreducible k-points) to 5 s (18 bands, 255 irreducible k-points) on 4 vCPUs (AMD EPYC), summing to 11 s.", "Together these used 2.6 vCPU-hours."]}}